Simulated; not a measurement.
{"formula": "ZrMo3Fe8", "space_group": "P3m1", "property": "magnetic ground state among collinear orders", "method": {"name": "r²SCAN", "program": "dft", "known_error": "On metals of V to Ni other than oxides and halides in our tests, it told rightly whether a magnet has a net moment or is an antiferromagnet in 82 of 96, made strong magnets' net moments 14% too large on average, and gave moments to 13 of 22 that have no magnetic order. Its competing phases and elements may have used any of our builds. Put on one zero, their energies agreed within 0.13 meV per atom in nine of ten, but about one magnetic run in fifty ended in another state."}, "notes": ["The moments are spins alone, and a site's is that within a sphere whose radius is about 0.4 of its atom's shortest bond.", "A label such as Mo1 counts that element's sites, in the structure's order.", "The polarisation is averaged over about 0.1 eV.", "Moments that are too large can reverse the polarisation's sign, as they do in iron.", "r²SCAN puts the magnetic metals Cr, Fe and Co too low in energy beside many of their compounds, so one that has been made can seem unstable, most of all where that element is among its competing phases.", "In our tests r²SCAN made most magnetic metals' net moments too large, a few by over half. A weak moment can be several times too large, and even a large one may not be real."], "caution": "Some of these results are doubtful; see the notes after them.", "structure": {"cell": {"a": 4.863, "c": 7.936}, "sites": [["Zr", "1a", 0, 0, 0], ["Mo", "1a", 0, 0, 0.3901], ["Mo", "1b", "1/3", "2/3", 0.4982], ["Mo", "1b", "1/3", "2/3", 0.8667], ["Fe", "1c", "2/3", "1/3", 0.4378], ["Fe", "1c", "2/3", "1/3", 0.9363], ["Fe", "3d", 0.4976, 0.5024, 0.1924], ["Fe", "3d", 0.8351, 0.1649, 0.6848]], "relaxed_in": "r²SCAN", "starting_structure": "a calculated one from the Alexandria database"}, "values": {"magnetic_order": "ferromagnetic", "kind_of_order_is_decided_in_this_method": true, "net_moment_μB_per_formula_unit": 20.67, "magnetisation_T": 1.48, "site_moments_μB": {"Zr": -0.32, "Mo1": 0.09, "Mo2": 0.17, "Mo3": 0.46, "Fe1": 2.73, "Fe2": 2.67, "Fe3": 2.65, "Fe4": 2.71}, "spin_polarisation_at_fermi_level_percent": 16, "list_of_orders": [{"order": "parallel spins", "energy_meV_per_magnetic_atom": 0}, {"order": "spins opposed in none of the Fe3–Fe3 pairs at 2.40 Å, all of the Fe1–Fe3 pairs at 2.41 Å, none of the Fe1–Fe4 pairs at 2.42 Å and none of the Fe2–Fe4 pairs at 2.45 Å", "energy_meV_per_magnetic_atom": 19.8}, {"order": "spins opposed in none of the Fe3–Fe3 pairs at 2.40 Å, none of the Fe1–Fe3 pairs at 2.41 Å, all of the Fe1–Fe4 pairs at 2.42 Å and none of the Fe2–Fe4 pairs at 2.45 Å", "energy_meV_per_magnetic_atom": 25}]}, "ground_state": {"method": "r²SCAN", "program": "dft", "energy_above_hull_meV_per_atom": 136}, "notes_on_the_results": {"notes": ["By their coarse meshes of k-points, the list's energies can be several meV off.", "The opposed moments on Zr are too small to count in the order's name, and over 0.5 μB they would make it ferrimagnetic.", "This is the lowest state found from 22 collinear starts. The list's distances and energies, per Fe, are from rougher runs with fewer k-points, on the structure relaxed from parallel spins. With the two compared states relaxed and with the full k-points, the best other state lies 15.1 meV per Fe higher. The list leaves out further states, from +26 up."]}}